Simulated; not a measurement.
{"formula": "PuTa2O7", "space_group": "C2/m", "property": "electric field gradients and quadrupole couplings", "method": {"name": "r²SCAN+U (U = 1 eV on Pu)", "program": "dft", "known_error": "In our tests on 74 crystals, none a known magnet or with a U, 83 quadrupole couplings lay typically 10% from the measured ones, but small ones can be far off, and in four salts with nearly degenerate d orbitals Fe's Mössbauer splittings were mostly 1.6 to 3 times too large."}, "notes": ["The gradients are for atoms at rest. Vzz is the tensor's principal value of largest size. A coupling is the size of eQVzz/h, for the isotope's tabulated quadrupole moment Q (Stone, IAEA, INDC(NDS)-0833, 2021). A site's number counts its element's sites in the structure's order.", "Spin–orbit coupling is left out, which can move the gradients at and beside Pu and Ta. In our tests it moved some heavy elements' by next to nothing, and Bi's in Bi₂Se₃ by over half.", "The gradients are those of the magnetic state, whose order, uneven filling of the orbitals or slight distortion can give a site a gradient or an asymmetry that the structure's symmetry forbids. Where it makes a site's atoms differ, the largest is given. An NQR line leaves out the hyperfine field of that order, which would split it.", "The remaining notes are on the crystal's structure and ground state.", "r²SCAN+U can choose the wrong magnetic order, or give one to a crystal that really has none."], "caution": "Some of these results are doubtful; see the notes after them.", "structure": {"cell": {"a": 15.534, "b": 3.842, "c": 8.155, "beta": 96.5}, "sites": [["Pu", "4i", 0.1937, 0, 0.1694], ["Ta", "4i", 0.3919, 0, 0.5287], ["Ta", "4i", 0.4274, 0, 0.1293], ["O", "4i", 0.0923, 0, 0.8924], ["O", "4i", 0.1078, 0, 0.4179], ["O", "4i", 0.2993, 0, 0.6681], ["O", "4i", 0.3022, 0, 0.9929], ["O", "4i", 0.3317, 0, 0.3103], ["O", "4i", 0.444, 0, 0.8869], ["O", "4i", 0.4847, 0, 0.3597]], "relaxed_in": "r²SCAN+U (U = 1 eV on Pu)", "starting_structure": "a guess, made by putting other elements into another crystal's structure, and relaxing or resizing it with learned potentials"}, "values": {"sites": {"Pu": {"Vzz_1e21_V_per_m2": null}, "Ta1": {"Vzz_1e21_V_per_m2": -8.1, "asymmetry": 0.76, "isotope": "181Ta", "quadrupole_coupling_size_MHz": 621, "highest_NQR_line_MHz": 125}, "Ta2": {"Vzz_1e21_V_per_m2": 17.3, "asymmetry": 0.25, "isotope": "181Ta", "quadrupole_coupling_size_MHz": 1328, "highest_NQR_line_MHz": 283}, "O1": {"Vzz_1e21_V_per_m2": -2.22, "asymmetry": 0.84, "Vzz_axis": "at 85° to its shortest bond (to Ta)", "isotope": "17O", "quadrupole_coupling_size_MHz": 1.38, "highest_NQR_line_MHz": 0.374}, "O2": {"Vzz_1e21_V_per_m2": -3.11, "asymmetry": 0.75, "Vzz_axis": "at 86° to its shortest bond (to Ta)", "isotope": "17O", "quadrupole_coupling_size_MHz": 1.92, "highest_NQR_line_MHz": 0.53}, "O3": {"Vzz_1e21_V_per_m2": -1.94, "asymmetry": 0.08, "Vzz_axis": "at 40° to its shortest bond (to Ta)", "isotope": "17O", "quadrupole_coupling_size_MHz": 1.2, "highest_NQR_line_MHz": 0.359}, "O4": {"Vzz_1e21_V_per_m2": 1.25, "asymmetry": 0.99, "isotope": "17O", "quadrupole_coupling_size_MHz": 0.772, "highest_NQR_line_MHz": 0.205}, "O5": {"Vzz_1e21_V_per_m2": 1.81, "asymmetry": 0.96, "Vzz_axis": "at 15° to its shortest bond (to Ta)", "isotope": "17O", "quadrupole_coupling_size_MHz": 1.12, "highest_NQR_line_MHz": 0.299}, "O6": {"Vzz_1e21_V_per_m2": -2.0, "asymmetry": 0.01, "Vzz_axis": "at 74° to its shortest bond (to Ta)", "isotope": "17O", "quadrupole_coupling_size_MHz": 1.24, "highest_NQR_line_MHz": 0.371}, "O7": {"Vzz_1e21_V_per_m2": 2.64, "asymmetry": 0.6, "Vzz_axis": "at 28° to its shortest bond (to Ta)", "isotope": "17O", "quadrupole_coupling_size_MHz": 1.64, "highest_NQR_line_MHz": 0.463}}}, "ground_state": {"method": "r²SCAN+U", "program": "dft", "energy_above_hull_meV_per_atom": 0, "magnetic_order": "ferromagnetic", "kind_of_order_is_decided_in_this_method": false}, "notes_on_the_results": {"notes": ["In 10²¹ V/m², Vzz comes out as +43.7 (asymmetry 0.60) at Pu. That isn't given as a value, since the f shell may be partly filled, and this calculation can't be relied on for which of its orbitals are filled.", "By Löwdin's projections, O1's p orbital along the axis of Vzz holds 1.69 electrons, and the two across it 1.63 each on average; O2's p orbital along the axis of Vzz holds 1.70 electrons, and the two across it 1.62 each on average; O7's p orbital along the axis of Vzz holds 1.60 electrons, and the two across it 1.68 each on average. These counts move charge from anions to cations, so they compare only between sites with like neighbours, and to about 0.03 electron. In our tests an imbalance of under 0.2 electron followed the gradient poorly.", "Where the asymmetry is near 1, Vzz's sign and axis say little.", "The remaining notes are on the crystal's structure and ground state.", "The ground state's moments on plutonium are the spins alone, without the orbital moments that spin–orbit coupling brings. The real moments on plutonium, and their order, may be quite different, or they may vanish.", "The magnetic order is undecided, since the lowest states are too close to rank with confidence.", "The gap depends on the order: in r²SCAN+U and on the same k-points, another state, with opposed spins and no net moment, has a gap that is 0.05 eV wider.", "The electrons with a U may settle in several states, and this is the lowest that a search found in this cell."]}, "run_times": {"this_property": ["r²SCAN+U single point with electric field gradients (20 atoms, 160 k-points, spin-polarised): 57 s on 16 vCPUs (Intel Xeon).", "r²SCAN+U single point (20 atoms, 160 k-points, spin-polarised): 66 s on 16 vCPUs (Intel Xeon).", "Together these used 33 vCPU-minutes."]}}